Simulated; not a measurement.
{"formula": "LaTiNbO6", "space_group": "C2", "property": "large polarons", "method": {"name": "r²SCAN, by Fröhlich's model and Feynman's solution of it, from the band masses, the Born charges and the vibrations at Γ", "program": "dft", "known_error": "In our tests on six simple semiconductors and halides, the electrons' coupling lay within 20% of the value that follows from measurements in five (listed by Devreese, arXiv:cond-mat/0004497) and was half of it in CuCl (whose measured phonon we took from memory), and holes, edges of d or f bands and compounds of Pb, Bi or Po weren't tested."}, "notes": ["Masses are in electron masses, at the polar phonons' energy from each band edge, and α is the Fröhlich coupling. The model leaves out short-range forces, which can trap a carrier whatever its α.", "Here k is in the reciprocal vectors of the cell that is given.", "The remaining notes are on the crystal's structure and ground state.", "In a wide-gap oxide of Ti, V, Nb, Ta, Mo or W, the gap in r²SCAN is typically 0 to 15% below the measured edge of absorption, by our tests."], "values": {"electron_frohlich_coupling": 5.48, "electron_polaron_binding_meV": 427, "electron_polaron_mass_m_e": null, "hole_frohlich_coupling": null, "hole_polaron_binding_meV": null, "hole_polaron_mass_m_e": null, "mean_longitudinal_polar_phonon_meV": 72}, "structure": {"cell": {"a": 11.191, "b": 8.858, "c": 5.273, "beta": 115.06}, "sites": [["La", "2a", 0, 0, 0], ["La", "2b", 0, 0.3796, 0.5], ["Ti", "4c", 0.236, 0.6059, 0.2023], ["Nb", "4c", 0.2304, 0.77, 0.6955], ["O", "4c", 0.1411, 0.6063, 0.7931], ["O", "4c", 0.1406, 0.1498, 0.4041], ["O", "4c", 0.141, 0.2279, 0.9029], ["O", "4c", 0.1406, 0.7678, 0.2865], ["O", "4c", 0.1404, 0.9343, 0.7724], ["O", "4c", 0.1462, 0.4467, 0.2785]], "relaxed_in": "r²SCAN", "starting_structure": "a calculated one from the Materials Project"}, "ground_state": {"method": "r²SCAN", "program": "dft", "energy_above_hull_meV_per_atom": 14, "magnetic_order": "none"}, "notes_on_the_results": {"notes": ["ε∞ is 4.78 and ε₀ is 27.9, and 1/ε∞ − 1/ε₀, as a mean over directions, is 0.173. The longitudinal polar modes that screen most lie between 37 and 98 meV.", "Electrons, at the zone-boundary point k = (0.5, 0.5, −0.5): the conductivity mass is 4.0, and α uses ⟨√m⟩² = 4.9. Summed over the polar modes, α is 5.48, and with a mean phonon of 72 meV the length √(ħ/2mω) is 3.3 Å. The polaron is bound by 427 meV, and its mass is 22. With the band's anisotropy, the coupling is taken to add to the polaron's mass as α = 5.70 would in a round band. By direction and band, the masses run from about 3.1 to 9.7 or more, so one mass stands for them only roughly. The polaron's mass counts as no value, since at so strong a coupling it rises steeply with any error in α, and the carrier may trap itself. Another valley at Γ, 0.15 eV further from the gap, is left out.", "Holes, at a point near k = (0, 0.61, 0): the conductivity mass is 2.5, and α uses ⟨√m⟩² = 3.2. Summed over the polar modes, α is 4.43, and with a mean phonon of 71 meV the length √(ħ/2mω) is 4.1 Å. The polaron is bound by 337 meV, and its mass is 8.2. By direction and band, the masses run from about 1.7 to 6.9 or more, so one mass stands for them only roughly. So heavy a carrier, with so short a length, may really be a small polaron, which this model doesn't describe. None of these numbers for the holes counts as a value, since in r²SCAN another valley at a point near k = (0.96, 0, −0.19), or a flat stretch of the band, lies within 0.05 eV of their edge, and the model leaves that out.", "The remaining notes are on the crystal's structure and ground state.", "The crystal lies 14 meV per atom above another structure of this formula, one from the Materials Project in space group Pna2_1."]}, "run_times": {"this_property": ["r²SCAN DFPT Γ-point phonons, permittivity and Born charges with their ground state (18 atoms, 45 k-points, further k-points of its own for the field's response): 37 s on 16 vCPUs (AMD EPYC).", "r²SCAN single point with band energies, 2 runs (18 atoms, 45 k-points): 26 s (bands at 189 k-points) and 69 s (bands at 196 k-points) on 16 vCPUs.", "r²SCAN single point with band energies, 6 runs (18 atoms, 45 k-points): from 21 s (bands at 5 k-points) to 36 s (bands at 25 k-points) on 4 vCPUs (Intel Xeon), summing to 2.9 min.", "Together these used 47 vCPU-minutes."]}}